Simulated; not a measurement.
{"series": "X–H + H₂S → X–SH + H₂ (X is the site's own atom), at the dangling bond that H114 leaves in a stack of HfO₂/SiO₂ on Si(001), and in stacks of the same bonding, by the channel's share of Ge", "what_changes": "the channel's share of Ge", "about": "These values are gathered from the members' own records, and the series may have further members that aren't given here. A pair of members is compared in the methods that have both. The methods disagree on it if two put it in opposite orders, each by more than any stated margin, and it's otherwise too close to tell if one is within that margin. Signs are counted likewise. A percentage is null where the mean size is within the margin. Agreement between methods doesn't show that they're right.", "quantities": [{"quantity": "the barrier from the start, in eV", "methods_and_checks": ["Plane-wave PAW DFT, with waves that fade out about a cutoff of 510 eV and end at 561, the one k-point (¼, ¼, ¼) and 0.01 eV of Gaussian smearing. A learned potential proposed each route, and r²SCAN and HSE06 each relaxed its ends and its elastic band, unless a member's note says otherwise. The other hybrids are single points on HSE06's path, and the other functionals on r²SCAN's. Each member has its own lowest route, so the partner atoms can differ, as well as what the series changes. A route has a start and an end. Each is this route's own local minimum, with the reactants or the products side by side, and their lowest form can lie well under it. Against 10 measured activation energies of H₂'s reaction with dangling bonds and of the H's loss, with zero-point terms, HSE06 was 0.35 eV off on average (16% of their size). That missed our marks, but beat predicting no change between like cases. The others' mean misses were: HISS 0.36 eV (17%), r²SCAN 0.39 eV (18%). At the Si and Ge of a channel, its barriers counted from H₂ in the gas were on average 0.33 eV too low (21%), and its energies to free an H atom 0.48 eV too high (18%). Some of the measured barriers count from H₂ dissolved in the oxide, which could move that first error by 0.1 eV (6%) either way. Those are all in Si, SiGe, SiC or SiO₂, and no other material's, passivant's or step's energy was checked."], "members": [{"member": "0%: a dangling bond on Si, backed by two Si and one O, with Si", "note": "In r²SCAN another route's end, with the products placed otherwise, lies 0.10 eV under this one's, so the barrier from there is that much higher.", "HSE06": 1.67, "HISS": 1.79, "r²SCAN": 1.57, "r²SCAN+rVV10": 1.55, "RPBE": 1.49}, {"member": "25%: a dangling bond on Si, backed by two Ge and one O, with Si₀.₇₅Ge₀.₂₅", "note": "In HSE06 the path passes a well of at least 0.23 eV, so it is more than one step, and only one of its tops was climbed. In r²SCAN another route's end, with the products placed otherwise, lies 0.26 eV under this one's, so the barrier from there is that much higher.", "HSE06": 1.62, "HISS": 1.75, "r²SCAN": 1.53, "r²SCAN+rVV10": 1.51, "RPBE": 1.44}], "agreement": {"margin": 0.05, "all methods": {"on_each_member's_sign": {"agree": 2, "disagree": 0}, "on_each_pair's_order": {"agree": 0, "disagree": 0, "too_close_to_tell": 1}}, "HISS against HSE06": {"on_each_member's_sign": {"agree": 2, "disagree": 0}, "on_each_pair's_order": {"agree": 0, "disagree": 0, "too_close_to_tell": 1}, "mean_difference": 0.125, "mean_absolute_difference_as_percent_of_the_mean_size": 7.6, "mean_absolute_difference_in_changes_between_members_as_percent_of_their_mean_size": null}, "r²SCAN against HSE06": {"on_each_member's_sign": {"agree": 2, "disagree": 0}, "on_each_pair's_order": {"agree": 0, "disagree": 0, "too_close_to_tell": 1}, "mean_difference": -0.095, "mean_absolute_difference_as_percent_of_the_mean_size": 5.8, "mean_absolute_difference_in_changes_between_members_as_percent_of_their_mean_size": null}, "r²SCAN+rVV10 against HSE06": {"on_each_member's_sign": {"agree": 2, "disagree": 0}, "on_each_pair's_order": {"agree": 0, "disagree": 0, "too_close_to_tell": 1}, "mean_difference": -0.115, "mean_absolute_difference_as_percent_of_the_mean_size": 7.0, "mean_absolute_difference_in_changes_between_members_as_percent_of_their_mean_size": null}, "RPBE against HSE06": {"on_each_member's_sign": {"agree": 2, "disagree": 0}, "on_each_pair's_order": {"agree": 0, "disagree": 0, "too_close_to_tell": 1}, "mean_difference": -0.18, "mean_absolute_difference_as_percent_of_the_mean_size": 10.9, "mean_absolute_difference_in_changes_between_members_as_percent_of_their_mean_size": null}}}, {"quantity": "the reverse barrier, in eV", "methods_and_checks": ["Plane-wave PAW DFT, with waves that fade out about a cutoff of 510 eV and end at 561, the one k-point (¼, ¼, ¼) and 0.01 eV of Gaussian smearing. A learned potential proposed each route, and r²SCAN and HSE06 each relaxed its ends and its elastic band, unless a member's note says otherwise. The other hybrids are single points on HSE06's path, and the other functionals on r²SCAN's. Each member has its own lowest route, so the partner atoms can differ, as well as what the series changes. A route has a start and an end. Each is this route's own local minimum, with the reactants or the products side by side, and their lowest form can lie well under it. Against 10 measured activation energies of H₂'s reaction with dangling bonds and of the H's loss, with zero-point terms, HSE06 was 0.35 eV off on average (16% of their size). That missed our marks, but beat predicting no change between like cases. The others' mean misses were: HISS 0.36 eV (17%), r²SCAN 0.39 eV (18%). At the Si and Ge of a channel, its barriers counted from H₂ in the gas were on average 0.33 eV too low (21%), and its energies to free an H atom 0.48 eV too high (18%). Some of the measured barriers count from H₂ dissolved in the oxide, which could move that first error by 0.1 eV (6%) either way. Those are all in Si, SiGe, SiC or SiO₂, and no other material's, passivant's or step's energy was checked."], "members": [{"member": "0%: a dangling bond on Si, backed by two Si and one O, with Si", "note": "In r²SCAN another route's end, with the products placed otherwise, lies 0.10 eV under this one's, so the barrier from there is that much higher.", "HSE06": 1.14, "HISS": 1.18, "r²SCAN": 1.03, "r²SCAN+rVV10": 1.01, "RPBE": 1.07}, {"member": "25%: a dangling bond on Si, backed by two Ge and one O, with Si₀.₇₅Ge₀.₂₅", "note": "In HSE06 the path passes a well of at least 0.23 eV, so it is more than one step, and only one of its tops was climbed. In r²SCAN another route's end, with the products placed otherwise, lies 0.26 eV under this one's, so the barrier from there is that much higher.", "HSE06": 1.14, "HISS": 1.18, "r²SCAN": 1.04, "r²SCAN+rVV10": 1.02, "RPBE": 1.08}], "agreement": {"margin": 0.05, "all methods": {"on_each_member's_sign": {"agree": 2, "disagree": 0}, "on_each_pair's_order": {"agree": 0, "disagree": 0, "too_close_to_tell": 1}}, "HISS against HSE06": {"on_each_member's_sign": {"agree": 2, "disagree": 0}, "on_each_pair's_order": {"agree": 0, "disagree": 0, "too_close_to_tell": 1}, "mean_difference": 0.04, "mean_absolute_difference_as_percent_of_the_mean_size": 3.5, "mean_absolute_difference_in_changes_between_members_as_percent_of_their_mean_size": null}, "r²SCAN against HSE06": {"on_each_member's_sign": {"agree": 2, "disagree": 0}, "on_each_pair's_order": {"agree": 0, "disagree": 0, "too_close_to_tell": 1}, "mean_difference": -0.105, "mean_absolute_difference_as_percent_of_the_mean_size": 9.2, "mean_absolute_difference_in_changes_between_members_as_percent_of_their_mean_size": null}, "r²SCAN+rVV10 against HSE06": {"on_each_member's_sign": {"agree": 2, "disagree": 0}, "on_each_pair's_order": {"agree": 0, "disagree": 0, "too_close_to_tell": 1}, "mean_difference": -0.125, "mean_absolute_difference_as_percent_of_the_mean_size": 11.0, "mean_absolute_difference_in_changes_between_members_as_percent_of_their_mean_size": null}, "RPBE against HSE06": {"on_each_member's_sign": {"agree": 2, "disagree": 0}, "on_each_pair's_order": {"agree": 0, "disagree": 0, "too_close_to_tell": 1}, "mean_difference": -0.065, "mean_absolute_difference_as_percent_of_the_mean_size": 5.7, "mean_absolute_difference_in_changes_between_members_as_percent_of_their_mean_size": null}}}, {"quantity": "the reaction energy, in eV", "methods_and_checks": ["Plane-wave PAW DFT, with waves that fade out about a cutoff of 510 eV and end at 561, the one k-point (¼, ¼, ¼) and 0.01 eV of Gaussian smearing. A learned potential proposed each route, and r²SCAN and HSE06 each relaxed its ends and its elastic band, unless a member's note says otherwise. The other hybrids are single points on HSE06's path, and the other functionals on r²SCAN's. Each member has its own lowest route, so the partner atoms can differ, as well as what the series changes. A route has a start and an end. Each is this route's own local minimum, with the reactants or the products side by side, and their lowest form can lie well under it. Against 10 measured activation energies of H₂'s reaction with dangling bonds and of the H's loss, with zero-point terms, HSE06 was 0.35 eV off on average (16% of their size). That missed our marks, but beat predicting no change between like cases. The others' mean misses were: HISS 0.36 eV (17%), r²SCAN 0.39 eV (18%). At the Si and Ge of a channel, its barriers counted from H₂ in the gas were on average 0.33 eV too low (21%), and its energies to free an H atom 0.48 eV too high (18%). Some of the measured barriers count from H₂ dissolved in the oxide, which could move that first error by 0.1 eV (6%) either way. Those are all in Si, SiGe, SiC or SiO₂, and no other material's, passivant's or step's energy was checked."], "members": [{"member": "0%: a dangling bond on Si, backed by two Si and one O, with Si", "note": "In r²SCAN another route's end, with the products placed otherwise, lies 0.10 eV under this one's, so the barrier from there is that much higher.", "HSE06": 0.53, "HISS": 0.61, "r²SCAN": 0.53, "r²SCAN+rVV10": 0.54, "RPBE": 0.42}, {"member": "25%: a dangling bond on Si, backed by two Ge and one O, with Si₀.₇₅Ge₀.₂₅", "note": "In HSE06 the path passes a well of at least 0.23 eV, so it is more than one step, and only one of its tops was climbed. In r²SCAN another route's end, with the products placed otherwise, lies 0.26 eV under this one's, so the barrier from there is that much higher.", "HSE06": 0.48, "HISS": 0.57, "r²SCAN": 0.48, "r²SCAN+rVV10": 0.49, "RPBE": 0.35}], "agreement": {"margin": 0.05, "all methods": {"on_each_member's_sign": {"agree": 2, "disagree": 0}, "on_each_pair's_order": {"agree": 0, "disagree": 0, "too_close_to_tell": 1}}, "HISS against HSE06": {"on_each_member's_sign": {"agree": 2, "disagree": 0}, "on_each_pair's_order": {"agree": 0, "disagree": 0, "too_close_to_tell": 1}, "mean_difference": 0.085, "mean_absolute_difference_as_percent_of_the_mean_size": 16.8, "mean_absolute_difference_in_changes_between_members_as_percent_of_their_mean_size": 20.0}, "r²SCAN against HSE06": {"on_each_member's_sign": {"agree": 2, "disagree": 0}, "on_each_pair's_order": {"agree": 0, "disagree": 0, "too_close_to_tell": 1}, "mean_difference": 0.0, "mean_absolute_difference_as_percent_of_the_mean_size": 0.0, "mean_absolute_difference_in_changes_between_members_as_percent_of_their_mean_size": 0.0}, "r²SCAN+rVV10 against HSE06": {"on_each_member's_sign": {"agree": 2, "disagree": 0}, "on_each_pair's_order": {"agree": 0, "disagree": 0, "too_close_to_tell": 1}, "mean_difference": 0.01, "mean_absolute_difference_as_percent_of_the_mean_size": 2.0, "mean_absolute_difference_in_changes_between_members_as_percent_of_their_mean_size": 0.0}, "RPBE against HSE06": {"on_each_member's_sign": {"agree": 2, "disagree": 0}, "on_each_pair's_order": {"agree": 0, "disagree": 0, "too_close_to_tell": 1}, "mean_difference": -0.12, "mean_absolute_difference_as_percent_of_the_mean_size": 23.8, "mean_absolute_difference_in_changes_between_members_as_percent_of_their_mean_size": 40.0}}}, {"quantity": "the top's height over the separated reactants, with the site neutral, any molecule in the gas and any carrier at the band edge of the material that each member names, in eV", "methods_and_checks": ["Plane-wave PAW DFT, with waves that fade out about a cutoff of 510 eV and end at 561, the one k-point (¼, ¼, ¼) and 0.01 eV of Gaussian smearing. A learned potential proposed each route, and r²SCAN and HSE06 each relaxed its ends and its elastic band, unless a member's note says otherwise. The other hybrids are single points on HSE06's path, and the other functionals on r²SCAN's. Each member has its own lowest route, so the partner atoms can differ, as well as what the series changes. A route has a start and an end. Each is this route's own local minimum, with the reactants or the products side by side, and their lowest form can lie well under it. Against 10 measured activation energies of H₂'s reaction with dangling bonds and of the H's loss, with zero-point terms, HSE06 was 0.35 eV off on average (16% of their size). That missed our marks, but beat predicting no change between like cases. The others' mean misses were: HISS 0.36 eV (17%), r²SCAN 0.39 eV (18%). At the Si and Ge of a channel, its barriers counted from H₂ in the gas were on average 0.33 eV too low (21%), and its energies to free an H atom 0.48 eV too high (18%). Some of the measured barriers count from H₂ dissolved in the oxide, which could move that first error by 0.1 eV (6%) either way. Those are all in Si, SiGe, SiC or SiO₂, and no other material's, passivant's or step's energy was checked."], "members": [{"member": "0%: a dangling bond on Si, backed by two Si and one O, with Si", "note": "In r²SCAN another route's end, with the products placed otherwise, lies 0.10 eV under this one's, so the barrier from there is that much higher.", "HSE06": 1.42, "HISS": 1.42, "r²SCAN": 1.06, "r²SCAN+rVV10": 0.67, "RPBE": 1.86}, {"member": "25%: a dangling bond on Si, backed by two Ge and one O, with Si₀.₇₅Ge₀.₂₅", "note": "In HSE06 the path passes a well of at least 0.23 eV, so it is more than one step, and only one of its tops was climbed. In r²SCAN another route's end, with the products placed otherwise, lies 0.26 eV under this one's, so the barrier from there is that much higher.", "HSE06": 1.4, "HISS": 1.4, "r²SCAN": 1.04, "r²SCAN+rVV10": 0.66, "RPBE": 1.85}], "agreement": {"margin": 0.05, "all methods": {"on_each_member's_sign": {"agree": 2, "disagree": 0}, "on_each_pair's_order": {"agree": 0, "disagree": 0, "too_close_to_tell": 1}}, "HISS against HSE06": {"on_each_member's_sign": {"agree": 2, "disagree": 0}, "on_each_pair's_order": {"agree": 0, "disagree": 0, "too_close_to_tell": 1}, "mean_difference": 0.0, "mean_absolute_difference_as_percent_of_the_mean_size": 0.0, "mean_absolute_difference_in_changes_between_members_as_percent_of_their_mean_size": null}, "r²SCAN against HSE06": {"on_each_member's_sign": {"agree": 2, "disagree": 0}, "on_each_pair's_order": {"agree": 0, "disagree": 0, "too_close_to_tell": 1}, "mean_difference": -0.36, "mean_absolute_difference_as_percent_of_the_mean_size": 25.5, "mean_absolute_difference_in_changes_between_members_as_percent_of_their_mean_size": null}, "r²SCAN+rVV10 against HSE06": {"on_each_member's_sign": {"agree": 2, "disagree": 0}, "on_each_pair's_order": {"agree": 0, "disagree": 0, "too_close_to_tell": 1}, "mean_difference": -0.745, "mean_absolute_difference_as_percent_of_the_mean_size": 52.8, "mean_absolute_difference_in_changes_between_members_as_percent_of_their_mean_size": null}, "RPBE against HSE06": {"on_each_member's_sign": {"agree": 2, "disagree": 0}, "on_each_pair's_order": {"agree": 0, "disagree": 0, "too_close_to_tell": 1}, "mean_difference": 0.445, "mean_absolute_difference_as_percent_of_the_mean_size": 31.6, "mean_absolute_difference_in_changes_between_members_as_percent_of_their_mean_size": null}}}]}